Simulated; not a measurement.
{"formula": "Ca5Ni4", "space_group": "C2/m", "property": "orbital make-up of the electronic states", "method": {"name": "r²SCAN, with Löwdin's projections of the states", "program": "our DFT code", "known_error": "In our tests on 61 crystals, our DFT code and VASP agreed within 0.05 eV on a centre and 1 point on a share nine times in ten, but another choice of orbitals often changes a share by 10 to 60% of itself, and typically moves a centre by 0.1 eV, or by 0.3 for an early metal's d and 0.7 for a metal's p."}, "notes": ["Our DFT code projects the states on free atoms' orbitals, made orthogonal by Löwdin's method, and our own script averages over energy, so counts and shares are approximate.", "A shell's centre is the mean energy of the middle 80% of its filled states, over all its element's atoms, and its marks are the means around their 10% and 90% points. Its count includes its share of the bonds, so a formally empty shell has one too.", "Energies are from the Fermi level, and states are counted down to −12 eV. A shell may have gaps between its marks, so its centre is a mean and needn't be a level. Weight in a distant band can pull a mark far out, and the centre too.", "Densities of states are of both spins, and are converged to about 5%, except beside narrow peaks and in dips. Those at the Fermi level are averaged over about 0.1 eV, so beside a steep edge they take in its tail.", "The rest of the states lies in shells that aren't named, such as most elements' outer s, or in no orbital, as between the atoms. Most metals' empty p shells aren't projected on, so their neighbours' counts and shares take in part of that weight.", "The empty d shell of Ca is projected on for the shares, and not for the counts.", "The d shell of Ca is wide enough to take in part of the neighbours' states, so its weight at the Fermi level can be too high."], "values": {"filled_shells": {"Ni 3d": {"electrons_per_atom": 9.1, "centre_eV": -1.49, "lower_mark_eV": -2.4, "upper_mark_eV": -0.7}}, "states_at_the_fermi_level_per_eV_per_atom": 0.48, "mean_states_per_eV_per_atom_in_ranges_from_the_fermi_level": {"−1.5 to 0 eV": 1.79, "−0.3 to 0 eV": 0.51, "0 to 0.3 eV": 0.42, "0 to 1.5 eV": 0.65}, "shares_at_the_fermi_level_percent": {"Ni 3d": 38, "Ca 3d": 28, "the rest": 34}, "states_at_the_fermi_level_per_eV_per_atom_of_its_element": {"Ca 3d": 0.24, "Ni 3d": 0.42}}, "structure": {"cell": {"a": 10.719, "b": 4.222, "c": 9.728, "beta": 110.44}, "sites": [["Ca", "2a", 0, 0, 0], ["Ca", "4i", 0.1092, 0, 0.398], ["Ca", "4i", 0.2359, 0, 0.8203], ["Ni", "4i", 0.4186, 0, 0.387], ["Ni", "4i", 0.4534, 0, 0.1702]], "relaxed_in": "r²SCAN", "starting_structure": "a calculated one from the Alexandria database"}, "ground_state": {"method": "r²SCAN", "program": "our DFT code", "energy_above_hull_meV_per_atom": 76, "magnetic_order": "none"}, "notes_on_the_results": {"notes": ["Within 1.5 eV of the Fermi level the density of states, per eV and atom and averaged over about 0.1 eV, is highest (3.09) at −1.10 eV. It stays above half of that from −2.53 to −0.63 eV, which reaches beyond those 1.5 eV. Within 1.5 eV of the Fermi level it is lowest (0.39) at +0.15 eV."]}, "run_times": {"this_property": ["Our DFT code, r²SCAN single point with density of states, 2 runs (9 atoms, 10×10×10 k-mesh, 17×17×17 k-mesh for the density of states): 1.7 to 2.2 min each on 16 vCPUs (AMD EPYC).", "Of these, the runs added for the analysis of the shells (methods run: r²SCAN) used 27 vCPU-minutes.", "Of these, the runs added for the analysis of the Fermi level (methods run: r²SCAN) used 35 vCPU-minutes.", "A calculation may also rest on runs that weren't added for it."]}}